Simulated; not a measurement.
{"defect": "interstitial O", "place": "1.5 Å into the Si₀.₂₅Ge₀.₇₅ from interface 1, relaxed Si₀.₂₅Ge₀.₇₅(001) under SiO₂", "stack": "SiO₂ on relaxed Si₀.₂₅Ge₀.₇₅(001)", "series": ["interstitial O in a stack of SiO₂ on relaxed Si₀.₂₅Ge₀.₇₅(001), by its depth at interface 1, relaxed Si₀.₂₅Ge₀.₇₅(001) under SiO₂"], "model": "The clean cell has 212 atoms and is 11.2 × 11.2 Å in the plane. It repeats 18 Å of Si₀.₂₅Ge₀.₇₅ and 12 Å of amorphous SiO₂, with no vacuum. In the plane the Si₀.₂₅Ge₀.₇₅ has r²SCAN's lattice constant (a = 5.611 Å). The alloy is ordered, but its atoms that bond to the film's anions are all Si, and those that bear H are Ge. Its band edges are those of a 16-atom cell of another order, which in r²SCAN lay within 0.06 eV (about 10% of the gap) of the mean of six random 64-atom ones. The film is one small, fully bonded network of about 2.2 g/cm³, which stands in for the glass. The channel's atoms with one, two and three bonds to O number 5, 2 and 1 at interface 1, and 4, 3 and 2 at interface 2. The cell has the bonds of a model of SiO₂ on relaxed Si₀.₅Ge₀.₅(001). That is one of 48 networks that were annealed by switching bonds under a model of springs, with four H atoms on chosen sorts of site. The learned potential PET-MAD relaxed the lowest, and r²SCAN chose among eight for a low energy, a clean gap, a small field in the channel and a usual density. The cell was aged until 47 anneals and pushes with PET-MAD proposed nothing that r²SCAN put 0.01 eV lower. r²SCAN then relaxed its atoms and its period. A real interface has many local structures, and this is only one. The alloy's order has two planes of pure Ge and two of half Ge in turn, which a trend with depth will follow.", "method": "Plane-wave PAW DFT in our DFT code, with waves that fade out about a cutoff of 510 eV and end at 561, the one k-point (¼, ¼, ¼) and 0.01 eV of Gaussian smearing. The meta-GGA r²SCAN and the screened hybrid HSE06 each relaxed all the atoms, at a fixed lattice. The learned potential PET-MAD, which knows no charge, relaxed 92 starts near this site and proposed 19 forms. Rough neutral single points, and then the relaxed states' orbitals, suggested which charges could be stable with the Fermi level between about -1.6 and 2.5 eV on HSE06's scale below. No charge past ±4 was tried, nor past ±2 in a cell that differs from the clean one only by an O atom or an added H. r²SCAN relaxed the likeliest forms, and some that were built by rule, with the charge +2, +1 or 0. In each charge that it held, it also relaxed any new form among the lowest two that another learned potential found from those forms and 32 or more distortions. That search had two rounds, whose starts and forms are counted together, repeats included. The second had more and other distortions, and handed up to twice as many forms to r²SCAN. HSE06 relaxed the lowest of them and further starts, with the charge +1 or 0. Each charge's lowest state was then solved again, in every functional, with a free spin and a search for lower electronic states. A charge counts only if it stays at the defect. Its periodic images are removed by this study's own solution of Komsa and Pasquarello's model, with a Gaussian charge and a fitted dipole between layers of calculated permittivity, lined up at the far atoms. As a check, HSE06 relaxed each state again in a cell of twice the area, without that search. A layer's band edges are calculated apart, in the same functional on a k-mesh, and lined up by the potential at its inner atoms. They are the bulk material's, and lack a thin layer's confinement, though a monolayer's are those of the lone sheet. A crystal's have r²SCAN's shift from spin–orbit coupling, which nothing else has, and a glass's lie in the tails of its bands. No energy has vibrations or temperature.", "known_errors": "Against 10 measured levels of dangling bonds at Si and SiC under SiO₂, HSE06 was 0.58 eV off on average (28% of the gap). That failed our check, as it did no better between like cases than predicting no change. On Si its +1/0 levels were on average 0.31 eV too low (28%), and its 0/−1 levels 0.13 eV too high (12%). On SiC those of a C adatom over a second-layer C, which may not be the measured centre, were 2.01 eV too high (62%). Against 46 measured levels of main-group defects in bulk crystals, placed in the middle of such stacks' channels, HSE06 gave a value for 43, and was 0.13 eV off on average (7% of the gap). That missed our marks, but beat predicting no change between like cases. Against 24 measured levels of transition metals placed likewise, HSE06 was 0.18 eV off on average (13% of the gap). That passed our check. Against 9 measured levels in insulators, which are less surely assigned, HSE06 gave a value for 7, and was 0.54 eV off on average (8% of the insulator's calculated gap), mostly too low. That missed our marks, but beat predicting no change between like cases. Against 36 measured valence offsets at insulators, HSE06 was 0.73 eV off on average (36% of their size), mostly too low. That missed our marks, but beat predicting no change between like cases. HSE06's isotropic hyperfine couplings were a median of 22% from 9 measured ones. That missed our marks, but beat predicting no change between like cases. This stack's HSE06 barrier for electrons from Si₀.₂₅Ge₀.₇₅ into amorphous SiO₂, as a mean over its interfaces, is 0.81 eV (26%) under one laboratory's measurement. A 4×4 k-mesh moved r²SCAN's formation energies of seven defects by up to 0.03 eV (about 1%) in a stack on Si that is 12 Å wide, and a Si vacancy's by 0.18 eV (about 5%) in one of 11 Å. The search for forms had one round unless the method says two, and it can miss a lower one, above all in a glass. After one round, a harder search put some charge over 0.1 eV lower in r²SCAN in 18 of 70 random defects, by 0.55 eV on average (19% of those formation energies) and up to 1.3. After two, a third round did so in 8 of 50 others, by 0.47 eV on average (23% of those formation energies) and up to 1.0. A state with fewer than two unpaired electrons had our DFT code's light search for lower electronic states, and its standard one lowered none of 180 such states. In 139 defects, VASP's r²SCAN levels on the same structures differed by 0.02 eV on average (0.8% of the first layer's HSE06 gap).", "notes": ["None of the other charges that were tried gave HSE06 a deep level in that range. This cell can't show a shallow level."], "conventions": "Edges, levels and orbitals count from each functional's own valence edge of Si₀.₂₅Ge₀.₇₅, where that layer comes nearest to the defect. A formation energy has the Fermi level there, and exchanges atoms with O₂ molecules. Atoms keep their numbers in the clean stack. The near atoms' places count from the defect's centre, with z across the layers. Each is at its periodic image nearest that, so a bond may cross the cell's edge. An IAO charge is an atom's charge in our DFT code's intrinsic atomic orbitals.", "band_edges_eV": {"HSE06": {"Si₀.₂₅Ge₀.₇₅": {"valence": 0.0, "conduction": 0.83}, "amorphous SiO₂": {"valence": -4.36, "conduction": 3.12}}, "HISS": {"Si₀.₂₅Ge₀.₇₅": {"valence": 0.0, "conduction": 1.11}, "amorphous SiO₂": {"valence": -4.92, "conduction": 3.62}}, "TASK": {"Si₀.₂₅Ge₀.₇₅": {"valence": 0.0, "conduction": 0.82}, "amorphous SiO₂": {"valence": -4.1, "conduction": 4.4}}, "r²SCAN": {"Si₀.₂₅Ge₀.₇₅": {"valence": 0.0, "conduction": 0.48}, "amorphous SiO₂": {"valence": -3.72, "conduction": 2.64}}, "G₀W₀ from HSE06, in the bulk crystal, on HSE06's scale, with no like correction to the defect's levels": {"known_error": "G₀W₀'s edges aren't shown to be better than the hybrids'. It has no vertex terms or vibrations, its gap of Si is 1.41 eV, or 26% over the 1.12 measured at room temperature, and a start from r²SCAN made seven crystals' gaps 6 to 15% narrower.", "Si₀.₂₅Ge₀.₇₅": {"valence": -0.53, "conduction": 0.48}}}, "lowest held charges as the Fermi level rises through the gap of Si₀.₂₅Ge₀.₇₅": {"HSE06": ["0"], "HISS": ["0"], "TASK": ["0"], "r²SCAN": ["0"]}, "charge_states": [{"charge": "0", "formation_energy_eV": {"HSE06": -3.6, "HISS": -3.95, "r²SCAN": -3.76}, "in_HSE06": {"net_spin_moment_mu_B": 0, "atoms": [{"atom": "O213", "bonds_angstrom": {"Si103": 1.599, "Si96": 1.639}, "bond_angles_degrees": [153.1], "iao_charge": -0.92}, {"atom": "Si96", "bonds_angstrom": {"O213": 1.639, "Si104": 2.335, "Ge88": 2.355, "Ge87": 2.393}, "bond_angles_degrees": [99.5, 102.1, 102.2, 112.7, 114.5, 122.9], "iao_charge": 0.54, "iao_charge_in_the_clean_stack": -0.11}, {"atom": "Si103", "bonds_angstrom": {"O213": 1.599, "O143": 1.613, "O201": 1.635, "Ge95": 2.404}, "bond_angles_degrees": [104.4, 105.2, 106.1, 107.1, 107.7, 125.1], "iao_charge": 1.47, "iao_charge_in_the_clean_stack": 1.08}], "new_bonds_angstrom": {"Si96–O213": 1.64, "Si103–O213": 1.6}, "broken_bonds_angstrom": {"Si96–Si103": 3.15}, "largest_move_of_a_host_atom_angstrom": {"within 5 Å": 0.54, "beyond": 0.15}, "included_correction_for_periodic_images_eV": 0.0, "near_atoms_angstrom": {"O213": [0.0, 0.0, 0.0], "Si103": [-1.24, -0.55, 0.85], "Si96": [0.68, 0.98, -1.12], "O143": [-0.63, -1.66, 1.86], "O201": [-1.78, 0.7, 1.76], "Si104": [2.36, 1.95, 0.18], "Ge88": [1.89, -0.54, -2.45], "Ge95": [-2.56, -1.81, -0.7], "O154": [1.81, 2.3, 1.69], "Ge87": [-0.94, 2.27, -2.32], "Si105": [0.74, -2.27, 2.48], "O209": [1.8, -1.11, 2.92], "Ge91": [3.16, -1.81, -0.75], "Si123": [-1.48, 1.45, 3.17], "Ge102": [1.79, -3.41, 0.62], "Ge85": [-1.06, -3.19, -2.17], "Si99": [3.99, 0.19, 0.4]}}, "change of HSE06's formation energy in a cell of twice the area, eV": -0.13, "higher_forms_without_the_electronic_search": {"r²SCAN": [{"eV_higher": 0.31, "net_spin_moment_mu_B": 0, "new_bonds_angstrom": {"Ge95–O213": 1.82, "Si103–O213": 1.6}, "broken_bonds_angstrom": {"Ge95–Si103": 3.14}}, {"eV_higher": 1.53, "net_spin_moment_mu_B": 0, "new_bonds_angstrom": {"Ge88–O213": 1.8, "Si96–O213": 1.62}, "broken_bonds_angstrom": {"Ge88–Si96": 3.17}}, {"eV_higher": 1.8, "net_spin_moment_mu_B": 0, "new_bonds_angstrom": {"Ge85–O213": 1.78, "Ge95–O213": 1.8}, "broken_bonds_angstrom": {"Ge85–Ge95": 3.39}}, {"eV_higher": 2.47, "net_spin_moment_mu_B": 0, "new_bonds_angstrom": {"Ge79–Ge95": 2.52, "Ge84–Si98": 2.49, "Ge95–O213": 1.83, "Si103–O213": 1.6}, "broken_bonds_angstrom": {"Ge79–Ge84": 3.94, "Ge95–Si98": 3.67, "Ge95–Si103": 3.13}}]}}], "to_add_to_HSE06's_formation_energies_eV": {"with O from amorphous SiO₂ that is in equilibrium with the element Si": 4.29}, "charges_tried_and_not_held": {"HSE06": {"+1": "a hole lay in the stack's own filled states, wholly or in part"}, "r²SCAN": {"+2": "a hole lay in the stack's own filled states, wholly or in part", "+1": "a hole lay in the stack's own filled states, wholly or in part"}}, "agreement_of_the_functionals": {"formation_energies_of_one_sign": "1 of 1"}, "run_times": ["r²SCAN relaxation in our DFT code (212 atoms): 55 s on 16 vCPUs (AMD EPYC).", "search of the defect's forms with the learned potential PET-MAD, 2 runs (213 atoms): 358 to 451 s each on 16 vCPUs (AMD EPYC).", "r²SCAN single point with a search for lower states in our DFT code (212 atoms): 140 s on 16 vCPUs (AMD EPYC).", "r²SCAN rough single points on the proposed forms in our DFT code, 5 runs (213 atoms): 40 to 152 s each on 16 vCPUs (AMD EPYC 9755, Intel Xeon 6975P-C).", "r²SCAN relaxation in our DFT code, 11 runs (213 atoms): 12 to 27 s each on one H100.", "relaxations with a learned potential, and not DFT, 2 runs (213 atoms): 6 to 9 s each on one shared H100.", "r²SCAN single point with a search for lower states in our DFT code, 2 runs (213 atoms): 12 to 16 s each on one H100.", "HSE06 relaxation in our DFT code (212 atoms): 328 s on 16 vCPUs (AMD EPYC).", "HSE06 single point with a search for lower states in our DFT code (212 atoms): 38 s on one H200.", "HSE06 relaxation in our DFT code, 3 runs (213 to 425 atoms): 15 to 50 s each on one H100.", "HSE06 single point with a search for lower states in our DFT code (213 atoms): 38 s on one H100.", "HISS single point with a search for lower states in our DFT code, 2 runs (212 to 213 atoms): 53 to 64 s each on one H100.", "TASK single point with a search for lower states in our DFT code (213 atoms): 13 s on one H100.", "TASK single point with a search for lower states in our DFT code (212 atoms): 139 s on 16 vCPUs (AMD EPYC).", "HSE06 relaxation in our DFT code (424 atoms): 44 s on one H200."]}